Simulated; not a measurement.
{"formula": "SnO", "space_group": "Pca2_1", "property": "band gap under pressure", "method": {"name": "r²SCAN+rVV10, from cells of slightly less and more volume with the shape and atoms relaxed, at 0 K", "program": "dft", "known_error": "In our tests of r²SCAN on nine mostly stiff crystals without moments, the gap's dE/d ln V was on average 1.0 eV from the measured one and its dE/dP 7 meV per GPa, though a soft crystal's error per GPa can be many times that."}, "notes": ["Its molecules, chains or layers are only weakly bound to one another, so the modulus, and any slope per GPa, is rough.", "The slopes leave out spin–orbit coupling, which can change them.", "The remaining notes are on the crystal's structure and ground state.", "The gap in r²SCAN+rVV10 is typically 20 to 30% too narrow, by our tests."], "caution": "The crystal's structure or ground state is in some doubt; see the notes after the results.", "structure": {"cell": {"a": 5.343, "b": 5.617, "c": 5.07}, "sites": [["Sn", "4a", 0.0211, 0.2296, 0], ["O", "4a", 0.1267, 0.1008, 0.3729]], "relaxed_in": "r²SCAN+rVV10", "starting_structure": "a calculated one from the Alexandria database"}, "values": {"gap_slope_with_pressure_meV_per_GPa": -81.4, "gap_slope_with_log_volume_eV": 1.6, "least_direct_gap_slope_with_log_volume_eV": -1.35, "hydrostatic_bulk_modulus_GPa": 19.6}, "measured": ["Measured on SnO (P4/nmm): bulk modulus 35 GPa.", "Measured on SnO (P4/nmm): bulk modulus 35 GPa (powder, energy-dispersive X-ray diffraction under pressure)."], "ground_state": {"method": "r²SCAN+rVV10", "program": "dft", "energy_above_hull_meV_per_atom": 59, "band_gap_eV": 1.87, "band_gap_with_spin_orbit_eV": 1.82, "magnetic_order": "none"}, "notes_on_the_results": {"notes": ["With 2% less and more volume (steps of 0.02 in ln V), and the shape and atoms relaxed, the pressure changes by +0.42 and −0.36 GPa, which is a bulk modulus of 19.6 GPa. Each 1% of volume changes a by 0.30%, b by 0.47% and c by 0.23%.", "The r²SCAN+rVV10 gap changes by −30 meV when squeezed and by +34 meV when stretched, so dE/d ln V is 1.60 eV and dE/dP is −81.4 meV per GPa.", "The least direct gap changes by +26 meV when squeezed and by −28 meV when stretched, so its dE/d ln V is −1.35 eV and its dE/dP is 68.9 meV per GPa.", "The remaining notes are on the crystal's structure and ground state.", "Another structure of this formula, a measured one (COD 1100021) in space group P4/nmm, lies 20 meV per atom below the crystal."]}, "run_times": {"this_property": ["r²SCAN+rVV10 relaxation in a fixed cell, 8 runs (8 atoms, 250 k-points): from 5 s (2 steps) to 14 s (4 steps) on 16 vCPUs (AMD EPYC), summing to 72 s.", "r²SCAN+rVV10 single point with band energies, 3 runs (8 atoms, bands at 40 k-points): from 7 s to 8 s (both of those: 54 k-points) on 4 vCPUs (AMD EPYC), summing to 23 s.", "Together these used 21 vCPU-minutes."]}}